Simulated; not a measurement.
{"formula": "ScZrFeCo", "space_group": "F-43m", "property": "orbital make-up of the electronic states", "method": {"name": "r²SCAN, with Löwdin's projections of the states", "program": "our DFT code", "known_error": "In our tests on 61 crystals, our DFT code and VASP agreed within 0.05 eV on a centre and 1 point on a share nine times in ten, but another choice of orbitals often changes a share by 10 to 60% of itself, and typically moves a centre by 0.1 eV, or by 0.3 for an early metal's d and 0.7 for a metal's p."}, "notes": ["Our DFT code projects the states on free atoms' orbitals, made orthogonal by Löwdin's method, and our own script averages over energy, so counts and shares are approximate.", "A shell's centre is the mean energy of the middle 80% of its filled states, over all its element's atoms, and its marks are the means around their 10% and 90% points. Its count includes its share of the bonds, so a formally empty shell has one too.", "Energies are from the Fermi level, and states are counted down to −12 eV, or −17 for Sc 3d and Zr 4d. A shell may have gaps between its marks, so its centre is a mean and needn't be a level. Weight in a distant band can pull a mark far out, and the centre too.", "Densities of states are of both spins, and are converged to about 5%, except beside narrow peaks and in dips. Those at the Fermi level are averaged over about 0.1 eV, so beside a steep edge they take in its tail.", "The rest of the states lies in shells that aren't named, such as most elements' outer s, or in no orbital, as between the atoms. Most metals' empty p shells aren't projected on, so their neighbours' counts and shares take in part of that weight.", "The d shell of Sc is wide enough to take in part of the neighbours' states, so its weight in the filled states and at the Fermi level can be too high.", "The remaining notes are on the crystal's structure and ground state.", "r²SCAN puts the magnetic metals Cr, Fe and Co too low in energy beside many of their compounds, so one that has been made can seem unstable, most of all where that element is among its competing phases.", "r²SCAN can give a metal moments that are too large, or that the real one lacks, and can choose the wrong order."], "caution": "The crystal's structure or ground state is in some doubt; see the notes after the results.", "values": {"filled_shells": {"Sc 3d": {"electrons_per_atom": 1.9, "centre_eV": -1.87, "lower_mark_eV": -3.6, "upper_mark_eV": -0.7}, "Zr 4d": {"electrons_per_atom": 3.3, "centre_eV": -2.09, "lower_mark_eV": -3.6, "upper_mark_eV": -0.8}, "Fe 3d": {"electrons_per_atom": 7.0, "centre_eV": -1.41, "lower_mark_eV": -2.7, "upper_mark_eV": -0.5}, "Co 3d": {"electrons_per_atom": 7.8, "centre_eV": -2.04, "lower_mark_eV": -3.2, "upper_mark_eV": -1.0}}, "states_at_the_fermi_level_per_eV_per_atom": 0.33, "mean_states_per_eV_per_atom_in_ranges_from_the_fermi_level": {"−1.5 to 0 eV": 1.57, "−0.3 to 0 eV": 0.3, "0 to 0.3 eV": 0.39, "0 to 1.5 eV": 0.7}, "shares_at_the_fermi_level_percent": {"Fe 3d": 28, "Zr 4d": 20, "Sc 3d": 14, "Co 3d": 9, "the rest": 28}, "states_at_the_fermi_level_per_eV_per_atom_of_its_element": {"Sc 3d": 0.19, "Zr 4d": 0.27, "Fe 3d": 0.38, "Co 3d": 0.12}}, "structure": {"cell": {"a": 6.327}, "sites": [["Sc", "4a", 0, 0, 0], ["Zr", "4b", 0.5, 0.5, 0.5], ["Fe", "4c", 0.25, 0.25, 0.25], ["Co", "4d", 0.75, 0.75, 0.75]], "relaxed_in": "r²SCAN", "starting_structure": "a calculated one from the Alexandria database"}, "ground_state": {"method": "r²SCAN", "program": "our DFT code", "energy_above_hull_meV_per_atom": 99, "magnetic_order": "antiferromagnetic"}, "notes_on_the_results": {"notes": ["Within 1.5 eV of the Fermi level the density of states, per eV and atom and averaged over about 0.1 eV, is highest (2.82) at −1.40 eV. It stays above half of that from −1.63 to −0.48 eV, which reaches beyond those 1.5 eV. Within 1.5 eV of the Fermi level it is lowest (0.28) at −0.15 eV.", "The remaining notes are on the crystal's structure and ground state.", "In its magnetic order, a distortion strains the crystal by up to 1.3%, which is averaged out in the structure that is given."]}, "run_times": {"this_property": ["Our DFT code, r²SCAN single point with density of states (8 atoms, 384 k-points, 2,475-point k-mesh for the density of states, spin-polarised): 52 s on 16 vCPUs (Intel Xeon)."]}}